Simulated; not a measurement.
{"formula": "C3H10N10O", "space_group": "P-1", "property": "relaxed structure and formation energy", "method": {"name": "r²SCAN+rVV10", "program": "dft", "known_error": "On molecular and organic crystals with hydrogen in our tests, none with a Hubbard U, it put 14 formation energies 0.1 eV per atom below their measured enthalpies, and made volumes 5% too small, on average. Its competing phases and elements may have used any of our builds. Put on one zero, their energies agreed within 0.13 meV per atom in nine of ten, but about one magnetic run in fifty ended in another state."}, "notes": ["The hull is built from a list of measured and predicted phases of these elements, in the same method. Most of those were relaxed by a learned potential and then loosely by DFT, which in a few left the potential's cell as it was.", "The formation energy leaves out zero-point energy, which matters with so much hydrogen, and in our tests those of compounds rich in N–H bonds lay 0.06 to 0.19 eV per atom below their measured enthalpies.", "The cohesive energy is relative to free atoms, and not to free molecules.", "An organic compound can lie far above the hull and still keep, since its bonds change only over high barriers.", "The groups are judged by their atoms' distances, and leave out bonds to metals.", "A label such as C1 counts that element's sites, in the structure's order.", "The formation energy is relative to graphite, H₂ molecules, O₂ molecules and N₂ molecules.", "Our list of phases has no other structure of this formula, so none was compared.", "In a crystal of molecules, the gap in r²SCAN+rVV10 was typically 35 to 45% narrower than by G₀W₀ in our tests."], "values": {"formation_energy_eV_per_atom": -0.056, "energy_above_hull_meV_per_atom": 278, "cohesive_energy_eV_per_atom": 4.11, "band_gap_eV": 2.66, "gap_is_direct": true, "least_direct_gap_eV": 2.66, "density_g_per_cm3": 1.65, "volume_Å3_per_atom": 8.47, "magnetic_order": "none", "covalent_groups_of_non_metals_per_formula_unit": {"C2H3N6O": 1, "CH7N4": 1}, "dimensions_of_bonding": 0, "is_polar": false, "nearest_neighbours_Å": {"H–N": 1.01, "C–H": 1.09, "O–N": 1.27, "N–N": 1.28, "C–N": 1.32}, "neighbours": {"C1": "3 N (1 at 1.33, 1 at 1.36 and 1 at 1.38 Å)", "C2": "3 H at 1.09 Å and 1 N at 1.45 Å", "C3": "3 N (1 at 1.32, 1 at 1.33 and 1 at 1.34 Å)", "H1": "1 N at 1.02 Å, facing 1 O at 2.32 Å (N–H···O 126°)", "H2": "1 N at 1.02 Å, facing 1 O at 2.05 Å (N–H···O 165°)", "H3, H8 and H9": "1 C at 1.09 Å", "H4, H5 and H6": "1 N at 1.01 to 1.02 Å, facing 1 N at 2.15 to 2.23 Å (N–H···N 143 to 170°)", "H7": "1 N at 1.03 Å, facing 1 O at 1.73 Å (N–H···O 160°)", "H10": "1 N at 1.02 Å, facing 1 N at 1.84 Å (N–H···N 161°)", "O": "1 N at 1.27 Å", "N1, N3 and N6": "1 N at 1.28 to 1.33 Å and 1 C at 1.33 to 1.38 Å (N–N–C 102 to 111°)", "N2": "2 H at 1.02 Å (105° apart) and 1 N at 1.41 Å", "N4": "2 N at 1.31 and 1.32 Å (107° apart)", "N5": "2 N at 1.32 and 1.33 Å and 1 C at 1.45 Å", "N7": "1 H at 1.03 Å, 1 C at 1.33 Å and 1 N at 1.41 Å (C–N–N 119°)", "N8": "1 O at 1.27 Å and 1 N at 1.28 Å (O–N–N 115°)", "N9 and N10": "2 H at 1.01 to 1.02 Å (119° apart) and 1 C at 1.32 to 1.34 Å"}, "lowest_mixture_of_other_formulas": [{"formula": "C3H6N6", "space_group": "P2_1/c", "share_of_atoms": 0.521, "formation_energy_eV_per_atom": -0.23}, {"formula": "NH4CH2O2N", "space_group": "Ibam", "share_of_atoms": 0.229, "formation_energy_eV_per_atom": -0.731, "structure_is_from": "the Materials Project"}, {"formula": "N2", "space_group": "P4_2/mnm", "share_of_atoms": 0.139, "formation_energy_eV_per_atom": -0.047, "structure_is_from": "the Materials Project"}, {"formula": "NH3", "space_group": "P2_13", "share_of_atoms": 0.111, "formation_energy_eV_per_atom": -0.365, "structure_is_from": "the Materials Project"}], "energy_above_that_mixture_meV_per_atom": 278}, "measured": ["The calculation began from the structure of COD 7225499 (doi:10.1039/C6RA11494F).", "Measured: volume 9.24 Å³/atom (diffraction)."], "structure": {"cell": {"a": 3.582, "b": 7.811, "c": 14.73, "alpha": 84.5, "beta": 85.32, "gamma": 83.42}, "sites": [["C", "2i", 0.0748, 0.318, 0.3223], ["C", "2i", 0.3364, 0.744, 0.4568], ["C", "2i", 0.3844, 0.1473, 0.8445], ["H", "2i", 0.1988, 0.6687, 0.0211], ["H", "2i", 0.201, 0.2828, 0.0244], ["H", "2i", 0.1159, 0.732, 0.4119], ["H", "2i", 0.1819, 0.9615, 0.9345], ["H", "2i", 0.2582, 0.919, 0.2628], ["H", "2i", 0.331, 0.6977, 0.2478], ["H", "2i", 0.3333, 0.3981, 0.8753], ["H", "2i", 0.4546, 0.3685, 0.5465], ["H", "2i", 0.4636, 0.8634, 0.438], ["H", "2i", 0.4727, 0.8858, 0.8414], ["O", "2i", 0.4557, 0.4186, 0.11], ["N", "2i", 0.0127, 0.1488, 0.3245], ["N", "2i", 0.0403, 0.2474, 0.9765], ["N", "2i", 0.0406, 0.6162, 0.5985], ["N", "2i", 0.1455, 0.891, 0.5938], ["N", "2i", 0.1733, 0.7506, 0.5497], ["N", "2i", 0.2244, 0.4214, 0.2501], ["N", "2i", 0.2268, 0.2804, 0.8897], ["N", "2i", 0.3231, 0.3337, 0.1812], ["N", "2i", 0.3336, 0.9865, 0.8745], ["N", "2i", 0.4189, 0.8178, 0.2355]], "relaxed_in": "r²SCAN+rVV10", "before_relaxation": {"source": "a measured one from the Crystallography Open Database", "space_group": "P-1", "cell": {"a": 3.805, "b": 7.898, "c": 15.015, "alpha": 84.83, "beta": 82.81, "gamma": 83.49}, "sites": [["C", "2i", 0.0605, 0.3184, 0.3203], ["C", "2i", 0.3571, 0.7415, 0.4601], ["C", "2i", 0.4145, 0.1513, 0.8488], ["H", "2i", 0.151, 0.69, 0.023], ["H", "2i", 0.168, 0.277, 0.0192], ["H", "2i", 0.1809, 0.7212, 0.4209], ["H", "2i", 0.2, 0.97, 0.9306], ["H", "2i", 0.247, 0.899, 0.2533], ["H", "2i", 0.304, 0.706, 0.2431], ["H", "2i", 0.349, 0.38, 0.8798], ["H", "2i", 0.4501, 0.352, 0.5424], ["H", "2i", 0.4548, 0.8498, 0.4396], ["H", "2i", 0.456, 0.913, 0.8451], ["O", "2i", 0.4439, 0.4172, 0.1085], ["N", "2i", 0.0145, 0.1499, 0.3221], ["N", "2i", 0.0464, 0.2474, 0.9775], ["N", "2i", 0.0626, 0.6149, 0.602], ["N", "2i", 0.1476, 0.8907, 0.5954], ["N", "2i", 0.1865, 0.7497, 0.5527], ["N", "2i", 0.2111, 0.4228, 0.2474], ["N", "2i", 0.258, 0.2809, 0.8945], ["N", "2i", 0.3106, 0.3328, 0.1799], ["N", "2i", 0.3492, 0.9926, 0.8766], ["N", "2i", 0.3737, 0.8153, 0.2275]]}}, "notes_on_the_results": {"notes": ["DFT reaches this structure both by itself and after a learned potential has taken the relaxation's first steps. No distortion of lower symmetry was looked for, except any that an order of spins or orbitals brings, so the crystal may be unstable against one.", "Its volume ends 8% smaller than in the measured structure from which it began. The calculation leaves out thermal and zero-point expansion.", "The strongest bonds, judged by their lengths, form separate C₂H₃ON₆ and CH₇N₄ groups, and the shortest contact between those is H–O at 1.73 Å. Between atoms other than H it is O–N at 2.73 Å.", "The relaxed crystal is itself among the listed phases, and the Materials Project or the COD lists a sample in its space group.", "No moments survive from a start with parallel spins.", "The band gap is direct, at the zone-boundary point k = (0.5, 0.5, 0.5). The valence bands are as high at the zone-boundary point k = (0.5, 0.5, 0), to within 0.01 eV. Here k is in the reciprocal axes of the conventional cell."]}, "run_times": {"relaxation_and_ground_state": ["The learned potential PET-MAD, first guess at the structure, which DFT may not use (48 atoms): 21 s on 4 vCPUs (Intel Xeon).", "r²SCAN+rVV10 single point, 2 runs (48 atoms, 24 k-points, spin-polarised): 12 to 13 s each on 16 vCPUs (AMD EPYC).", "r²SCAN+rVV10 relaxation, 5 runs (48 atoms): from 8 s (16 k-points, 2 steps) to 36 s (24 k-points, 17 steps) on 16 vCPUs (AMD EPYC), summing to 97 s.", "r²SCAN+rVV10 single point with band energies, 2 runs (48 atoms, 24 k-points): 11 s (bands at 31 k-points) and 15 s (bands at 94 k-points) on 16 vCPUs (AMD EPYC).", "Together these used 41 vCPU-minutes."]}}